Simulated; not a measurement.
{"formula": "TlAg2TcCl8", "space_group": "P-1", "property": "refractive index and optical absorption", "method": {"name": "r²SCAN+rVV10 by independent particles, moved to HSE06's gap, without excitons, local fields, phonons or spin–orbit coupling", "program": "dft", "known_error": "We have no test on magnets, and in our tests on 54 other crystals with direct gaps over 1.2 eV, it missed the refractive index measured below the gap by 3% on average."}, "notes": ["Spin–orbit coupling, which is left out, may change the gap and this spectrum.", "The onsets share the error of HSE06's gap. In our one test on a magnet of a 4d or 5d metal HSE06's gap was about 2 eV wider than the measured one, and in 44 magnetic insulators of 3d metals it missed by 0.7 eV on average.", "The remaining notes are on the crystal's structure and ground state.", "Without a U, the gap in r²SCAN+rVV10 of a compound with moments on an open d shell can be several times too narrow.", "r²SCAN+rVV10 can choose the wrong magnetic order, or give one to a crystal that really has none."], "caution": "Some of these results are doubtful; see the notes after them.", "structure": {"cell": {"a": 6.454, "b": 6.109, "c": 8.106, "alpha": 67.64, "beta": 88.03, "gamma": 78.59}, "sites": [["Tl", "1a", 0, 0, 0], ["Ag", "2i", 0.4747, 0.2418, 0.2171], ["Tc", "1b", 0, 0, 0.5], ["Cl", "2i", 0.0485, 0.2893, 0.2149], ["Cl", "2i", 0.1331, 0.2176, 0.642], ["Cl", "2i", 0.3442, 0.7845, 0.4977], ["Cl", "2i", 0.4026, 0.734, 0.0868]], "relaxed_in": "r²SCAN+rVV10", "starting_structure": "a calculated one from the Alexandria database"}, "values": {"refractive_index_at_long_wavelengths": 2.6, "electronic_permittivity": 6.75, "refractive_index_at_589_nm": 2.29, "refractive_index_at_589_nm_by_polarisation": {"at 16° from c": 2.22, "at 38° from b": 2.12, "at 11° from a": 2.62}, "birefringence_at_long_wavelengths": 0.769, "birefringence_at_589_nm": 0.503, "abbe_number": null, "onset_of_direct_absorption_at_1_per_μm_eV": 1.15, "onset_above_band_gap_eV": 0.46, "onset_of_direct_absorption_at_10_per_μm_eV": 1.23, "direct_absorption_at_589_nm_per_μm": 16, "efficiency_of_an_ideal_solar_cell_0.5_μm_thick_by_direct_absorption_percent": 16.7}, "ground_state": {"method": "r²SCAN+rVV10", "program": "dft", "energy_above_hull_meV_per_atom": 60, "magnetic_order": "antiferromagnetic"}, "notes_on_the_results": {"notes": ["Every transition is moved up by 0.56 eV, which makes the least direct gap 0.85 eV, as in HSE06. The band gap in HSE06 is 0.69 eV, and without phonons nothing is absorbed between the two.", "The transition across r²SCAN+rVV10's least direct gap is forbidden or nearly so: its Kane energy 2|p|²/m is under 0.01 eV. No transition at that point up to 3.0 eV higher has a mean Kane energy of 1 eV.", "Direct absorption that is under 1 per μm, but can still matter in a thick piece, begins at the least direct gap of 0.85 eV.", "Some polarisation reaches 1 per μm at 0.90 eV, but from 0.94 to 1.14 eV none does, and only at 1.42 eV do they all. The first polarisation lies at 31° from c and the last at 40° from b, 61° apart. In between, the strongest absorption falls back to 0.19 per μm, at 1.10 eV.", "Up to 8 eV, the mean ε₂, smoothed by 0.1 eV, has peaks of 7.3 at 1.4 eV and 3.2 at 2.3 eV.", "Light of 589 nm lies above the direct gap, so the index there is the real part of a complex one, which we haven't tested and which can change fast with the wavelength. The mean index doesn't rise from 656 nm to 486, where it is 2.27 and 1.93, so it has no Abbe number.", "Sunlight (AM1.5G) offers 60.9 mA/cm² above the band gap of 0.69 eV, of which a film 500 nm thick on a mirror, with no reflection at its front, absorbs 44.6 by direct transitions. With only the radiative loss of a perfect absorber with that gap, a film's efficiency would be 16.7%. That is as uncertain as the absorption near the edge.", "The shift exceeds the gap that it corrects, so the strength of the absorption near the edge is uncertain. Where that absorption is strong, the index is uncertain too, even at long wavelengths. In a magnet one shift for all transitions is crude, and those within an ion's own shell, which colour many such crystals, are missing. With Tl, spin–orbit coupling could lower the edge by anything from almost nothing to about 1.2 eV, and no value from this spectrum is corrected for that. If p, d or f levels of Tl form a band edge, spin–orbit coupling mixes them, which can brighten a weak or forbidden transition, though not one that parity forbids, and can shrink the spread between polarisations.", "A weaker band lies below the main absorption, and the onset at 1 per μm may be either's.", "The remaining notes are on the crystal's structure and ground state.", "The crystal's relaxation moved far from the starting structure."]}, "run_times": {"this_property": ["HSE06 single point with band energies, 3 runs (24 atoms, 18 k-points, bands at 7 k-points, spin-polarised): 74 to 81 s each on 32 vCPUs (Intel Xeon), summing to 3.8 min.", "PBEsol+U single point, 6 runs (24 atoms, 6 k-points, spin-polarised): 18 to 25 s each on 4 vCPUs (Intel Xeon), summing to 2.3 min.", "PBEsol+U search for the lowest filling of the orbitals (24 atoms, 6 k-points, spin-polarised, light settings): 62 s on 4 vCPUs (Intel Xeon).", "r²SCAN+rVV10 single point with independent-particle optics (24 atoms, 168 k-points, 84-point k-mesh for the optics, 238 bands, k·p interpolation between the k-points, spin-polarised): 6.8 min on 16 vCPUs (Intel Xeon).", "r²SCAN+rVV10 single point with independent-particle optics (24 atoms, 168 k-points, 1 k-point for the optics, 40 empty bands, spin-polarised): 3.0 min on 16 vCPUs (Intel Xeon).", "Together these used 4.9 vCPU-hours."]}}